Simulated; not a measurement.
{"material": "amorphous SiO₂/largely crystalline HfO₂ with an oxide layer of Yb", "family": "dipole layers between amorphous silica and largely crystalline hafnia", "design": {"dopant": "Yb", "codopant": null, "share": 50}, "added_cations_1e14_per_cm2": {"Yb": 7.26}, "method": "Learned potentials made this structure. NEP89 quenched the two films, and PET-MAD relaxed them, and then, with every mass set to 25 u, melted the middle of the stack at 5000 K, held it at 3200 K for 4.5 ps, cooled it to 1400 K in 9 ps and then to 100 K, and relaxed it. r²SCAN in VASP at 420 eV (PAW, Γ point, dipole correction) then relaxed it for up to 12 steps, towards 0.12 eV/Å. Atoms tagged 0 stayed where the potentials put them, and those tagged 2 moved as one body. A threshold shift is the vacuum step of a blank, which is the same stack with a layer of HfO₂, less this stack's. The learned potential is poor for open 4f shells, so it melted Lu in place of Yb, and only the DFT relaxation tells the two apart. There Yb is trivalent, with its 4f electrons held in the core, so their levels are left out of the gap. Our DFT code has no PAW file of Eu, Gd or Yb with 4f in the core, so VASP calculated these cells. The undoped ones are our DFT code's.", "check_against_measurements": "This method missed its check: for six elements, differences between mean shifts were 0.32 V off, where 0.25 was allowed and predicting no change gives 0.44. That supports a large change's direction, and not its size. The other quantities are unchecked. No measured shift was compared for Yb.", "limits": "There is no silicon channel, gate metal or fixed charge, and the layer was put at the interface by hand. The potentials have no explicit long-range electrostatics. PET-MAD's energies favour large dipoles more than r²SCAN's do, so it probably exaggerates differences between layers. The slab's free faces can set its gap. The melt's height is fixed by an assumed volume for each oxide, which the added thickness mostly repeats.", "note": "This is one small glass. Its step scatters from glass to glass by 0.6 to 1.2 V, depending on the layer, so only the mean of many is a prediction. A state's shares are of its weight inside VASP's PAW spheres, and another division would give other shares.", "zero_of_the_shifts": "The blank only adds HfO₂ to HfO₂, which should shift nothing, yet its vacuum step lies 0.26 ± 0.05 V from that of the stack with no layer, for an unknown cause. So the zero of these shifts is unsure by about that much, and those from the blank were mostly more negative than the measured ones.", "threshold_shift_of_all_cells_V": {"mean": -0.272, "standard_error": 0.088, "cells": 127, "mean_from_the_stack_with_no_layer": -0.004}, "r2SCAN": {"vacuum_step_hafnia_less_silica_eV": 1.015, "slab_gap_eV": 2.964, "highest_filled_state_shares": {"O": 0.82, "Si": 0.0, "Hf": 0.03, "Yb": 0.16}, "lowest_empty_state_shares": {"O": 0.52, "Si": 0.48, "Hf": 0.0, "Yb": 0.0}, "threshold_shift_V": -2.623, "largest_force_left_eV_per_angstrom": 0.263, "dopants": {"Yb": {"effective_coordination_number": 5.46, "oxygen_bond_angstrom": 2.212, "share_of_its_oxygens_on_Si": 0.3, "share_of_its_oxygens_on_Hf": 0.63}}, "Si_O_Si_bridges": 41, "oxygens_on_one_Si": 13, "O_O_bonds": 0}, "structure_from_the_learned_potentials": {"cell_angstrom": [10.5, 10.5, 29.0], "elements": "O O O Si O Si O Si O O O Si Si O Si O Si O O Si O O O Si Si O O O Si Si O Si O Si O Si O Si O Si O O Si O Si O O O O Si O O O O O O O O O O Si O Si O Si O O O O O Si O Hf Hf O Hf O O O O O O Hf O Hf Hf O Hf O Hf O O O O O Hf Hf Hf O O Hf O Hf O O O O Hf Hf O O O Hf O O O Hf O O Hf O O O Hf O O O O O O Hf O Hf O O O Hf O O Hf O O Hf O Yb O O O O Yb O Yb Yb Yb O O Yb Yb O O O O O Yb", "tags": "11101001101000111110100100000011100101010110010010110101001111001000111022211212212212111122111211121212112121212212112221222121211121221212122111111111111111111111", "positions_angstrom": [[2.869, 5.72, 9.977], [5.112, 2.272, 11.44], [4.524, 0.233, 9.797], [3.048, 6.274, 8.485], [8.357, 8.852, 11.58], [3.704, 4.766, 6.02], [3.866, 1.414, 7.53], [4.941, 0.702, 11.366], [10.042, 10.066, 10.063], [5.513, 8.206, 5.405], [6.71, 3.302, 16.231], [8.765, 9.824, 6.338], [5.03, 0.634, 8.347], [2.208, 0.648, 5.581], [3.099, 0.292, 13.873], [3.616, 1.512, 14.781], [5.582, 8.039, 8.562], [9.416, 0.6, 12.703], [8.363, 1.692, 9.899], [8.962, 6.721, 6.529], [5.954, 7.79, 12.151], [8.94, 5.704, 7.808], [10.147, 10.12, 5.493], [2.08, 6.446, 11.181], [7.987, 1.631, 8.324], [7.657, 6.452, 5.558], [0.04, 3.918, 8.966], [5.44, 9.821, 7.455], [5.764, 9.775, 5.848], [8.961, 4.293, 8.605], [3.059, 9.439, 14.802], [9.579, 9.911, 11.673], [1.001, 1.544, 9.198], [3.611, 1.467, 5.93], [2.461, 5.691, 5.417], [6.76, 8.871, 11.359], [8.666, 0.412, 7.527], [8.508, 2.968, 10.926], [1.766, 6.825, 7.664], [0.864, 10.432, 9.154], [6.324, 6.992, 7.602], [8.18, 4.306, 9.994], [2.376, 3.893, 12.391], [6.371, 1.542, 8.397], [6.106, 6.777, 5.997], [10.113, 2.882, 11.283], [8.414, 3.063, 7.675], [5.112, 5.533, 5.594], [3.895, 0.124, 12.456], [1.471, 6.856, 6.054], [6.475, 8.589, 9.706], [2.0, 9.726, 10.093], [4.819, 0.511, 5.253], [1.557, 3.317, 13.629], [8.879, 8.308, 6.934], [3.884, 4.208, 12.878], [3.632, 4.993, 7.64], [3.628, 3.132, 5.607], [4.047, 6.651, 15.195], [1.716, 5.437, 12.357], [1.495, 8.647, 11.178], [0.379, 9.023, 12.306], [1.202, 9.896, 6.0], [1.726, 8.403, 5.52], [7.364, 2.148, 15.293], [1.096, 9.805, 7.604], [4.09, 7.516, 8.683], [7.354, 10.024, 5.521], [7.635, 3.18, 12.187], [2.082, 3.257, 10.896], [0.72, 2.903, 10.073], [10.402, 6.494, 5.787], [4.044, 9.275, 23.313], [9.301, 9.27, 23.325], [5.191, 0.522, 23.747], [2.842, 9.24, 19.488], [3.979, 4.158, 19.454], [0.265, 2.27, 21.928], [8.764, 2.928, 14.931], [5.517, 5.774, 21.928], [5.187, 4.024, 23.742], [6.839, 8.018, 15.423], [4.04, 5.771, 23.312], [8.047, 2.27, 21.742], [5.503, 0.489, 18.6], [1.382, 0.522, 22.21], [6.729, 9.346, 18.075], [5.831, 3.437, 12.972], [3.817, 4.168, 16.303], [7.878, 5.808, 19.473], [0.268, 9.272, 21.93], [8.042, 5.773, 21.741], [1.52, 0.4, 19.914], [1.52, 9.117, 17.862], [6.673, 2.155, 18.379], [1.377, 7.52, 22.206], [0.418, 0.441, 17.973], [2.997, 2.343, 19.64], [9.699, 5.32, 16.955], [2.751, 0.526, 23.686], [2.871, 2.476, 16.328], [10.444, 7.516, 23.74], [2.768, 5.856, 19.583], [5.187, 7.522, 23.743], [1.529, 7.277, 15.704], [9.146, 7.37, 19.084], [8.005, 0.522, 23.703], [7.911, 9.31, 16.393], [4.042, 2.271, 23.315], [4.162, 0.562, 20.059], [2.79, 5.768, 21.723], [1.67, 7.572, 20.16], [1.378, 4.02, 22.208], [2.796, 9.283, 21.725], [4.056, 9.783, 17.847], [5.522, 9.275, 21.933], [8.123, 2.498, 19.636], [6.805, 7.49, 20.149], [2.747, 4.023, 23.681], [9.299, 2.267, 23.325], [0.262, 5.769, 21.925], [1.499, 3.904, 20.034], [8.002, 7.522, 23.698], [6.632, 4.022, 22.224], [10.444, 4.019, 23.742], [9.689, 2.058, 18.407], [2.794, 2.27, 21.724], [7.118, 0.45, 20.119], [2.748, 7.524, 23.675], [9.261, 9.844, 18.197], [8.017, 9.042, 19.626], [6.799, 4.067, 20.105], [9.296, 5.768, 23.324], [9.638, 8.476, 15.866], [8.001, 4.021, 23.698], [8.051, 9.28, 21.742], [0.322, 3.954, 18.076], [10.448, 0.519, 23.745], [9.249, 4.287, 19.437], [6.636, 0.523, 22.227], [6.598, 5.088, 14.009], [5.521, 2.272, 21.934], [6.632, 7.523, 22.225], [6.951, 5.537, 17.721], [0.146, 7.286, 17.466], [3.722, 7.345, 18.674], [0.871, 7.284, 10.463], [6.334, 10.406, 11.58], [1.525, 5.647, 18.058], [5.476, 3.933, 17.884], [4.212, 2.022, 17.872], [7.928, 4.958, 15.834], [3.426, 8.158, 16.543], [0.011, 1.921, 14.099], [1.535, 0.465, 13.513], [7.653, 0.667, 15.867], [0.837, 9.212, 14.74], [2.371, 5.339, 15.148], [2.752, 7.813, 11.838], [0.539, 0.61, 15.955], [1.193, 3.646, 16.135], [6.253, 1.971, 14.136], [1.715, 2.182, 18.06], [5.721, 6.978, 14.048]]}, "structure_after_r2SCAN": {"cell_angstrom": [10.5, 10.5, 29.0], "elements": "O O O Si O Si O Si O O O Si Si O Si O Si O O Si O O O Si Si O O O Si Si O Si O Si O Si O Si O Si O O Si O Si O O O O Si O O O O O O O O O O Si O Si O Si O O O O O Si O Hf Hf O Hf O O O O O O Hf O Hf Hf O Hf O Hf O O O O O Hf Hf Hf O O Hf O Hf O O O O Hf Hf O O O Hf O O O Hf O O Hf O O O Hf O O O O O O Hf O Hf O O O Hf O O Hf O O Hf O Yb O O O O Yb O Yb Yb Yb O O Yb Yb O O O O O Yb", "tags": "11101001101000111110100100000011100101010110010010110101001111001000111022211212212212111122111211121212112121212212112221222121211121221212122111111111111111111111", "positions_angstrom": [[2.82, 5.664, 9.94], [4.875, 2.027, 11.304], [4.472, 0.042, 9.711], [3.048, 6.274, 8.485], [8.21, 8.682, 11.601], [3.704, 4.766, 6.02], [3.866, 1.414, 7.53], [4.732, 0.449, 11.341], [9.892, 9.902, 9.978], [5.513, 8.206, 5.405], [6.185, 2.818, 15.952], [8.765, 9.824, 6.338], [5.03, 0.634, 8.347], [2.208, 0.648, 5.581], [2.826, -0.112, 13.784], [3.48, 0.918, 14.831], [5.577, 8.038, 8.564], [9.229, 0.511, 12.541], [8.366, 1.662, 9.884], [8.962, 6.721, 6.529], [5.796, 7.459, 11.942], [8.94, 5.704, 7.808], [10.147, 10.12, 5.493], [1.903, 6.289, 11.105], [7.987, 1.631, 8.324], [7.657, 6.452, 5.558], [0.04, 3.918, 8.966], [5.44, 9.821, 7.455], [5.764, 9.775, 5.848], [8.961, 4.293, 8.605], [2.659, 8.931, 14.533], [9.405, 9.771, 11.589], [0.817, 1.459, 9.191], [3.611, 1.467, 5.93], [2.461, 5.691, 5.417], [6.615, 8.655, 11.354], [8.666, 0.412, 7.527], [8.453, 2.94, 10.913], [1.766, 6.825, 7.664], [0.749, 10.346, 9.158], [6.324, 6.992, 7.602], [8.159, 4.287, 9.982], [2.301, 3.784, 12.315], [6.371, 1.542, 8.397], [6.106, 6.777, 5.997], [10.047, 2.883, 11.29], [8.414, 3.063, 7.675], [5.112, 5.533, 5.594], [3.599, -0.147, 12.334], [1.471, 6.856, 6.054], [6.514, 8.583, 9.662], [1.861, 9.633, 10.117], [4.819, 0.511, 5.253], [1.583, 3.155, 13.606], [8.879, 8.308, 6.934], [3.832, 4.215, 12.571], [3.632, 4.993, 7.64], [3.628, 3.132, 5.607], [3.53, 6.062, 15.059], [1.448, 5.215, 12.176], [1.352, 8.509, 11.155], [0.192, 8.87, 12.239], [1.202, 9.896, 6.0], [1.726, 8.403, 5.52], [6.944, 1.693, 15.05], [1.096, 9.805, 7.604], [4.09, 7.516, 8.683], [7.354, 10.024, 5.521], [7.475, 3.081, 12.096], [2.037, 3.076, 10.843], [0.646, 2.836, 10.064], [10.402, 6.494, 5.787], [3.38, 8.687, 22.997], [8.637, 8.682, 23.01], [4.527, -0.066, 23.431], [2.247, 8.671, 19.222], [3.384, 3.597, 19.219], [-0.4, 1.682, 21.613], [8.355, 2.502, 14.802], [4.852, 5.186, 21.612], [4.523, 3.436, 23.427], [6.147, 7.722, 15.083], [3.376, 5.183, 22.997], [7.383, 1.682, 21.426], [4.925, -0.071, 18.364], [0.718, -0.066, 21.895], [6.18, 8.831, 17.759], [5.638, 3.206, 12.778], [3.244, 3.613, 16.244], [7.274, 5.259, 19.219], [-0.397, 8.683, 21.614], [7.378, 5.185, 21.426], [0.896, -0.159, 19.673], [0.974, 8.644, 17.603], [6.154, 1.554, 18.055], [0.712, 6.932, 21.891], [-0.15, -0.078, 17.789], [2.444, 1.783, 19.389], [9.245, 4.835, 16.716], [2.086, -0.062, 23.37], [2.387, 1.906, 16.145], [9.78, 6.928, 23.425], [2.179, 5.278, 19.283], [4.522, 6.934, 23.428], [1.039, 6.917, 15.546], [8.516, 6.805, 18.794], [7.341, -0.066, 23.388], [7.353, 8.833, 16.097], [3.377, 1.683, 22.999], [3.551, 0.003, 19.813], [2.126, 5.18, 21.408], [0.99, 6.962, 19.806], [0.714, 3.432, 21.892], [2.131, 8.694, 21.41], [3.502, 9.234, 17.644], [4.858, 8.687, 21.618], [7.53, 1.937, 19.351], [6.182, 6.926, 19.847], [2.083, 3.435, 23.366], [8.634, 1.679, 23.009], [-0.402, 5.181, 21.609], [0.861, 3.401, 19.715], [7.337, 6.934, 23.383], [5.968, 3.434, 21.908], [9.78, 3.431, 23.427], [9.139, 1.532, 18.179], [2.13, 1.681, 21.409], [6.467, -0.134, 19.841], [2.084, 6.936, 23.36], [8.717, 9.307, 18.025], [7.396, 8.47, 19.336], [6.185, 3.479, 19.786], [8.632, 5.18, 23.008], [9.106, 8.001, 15.656], [7.336, 3.433, 23.382], [7.386, 8.691, 21.427], [-0.259, 3.38, 17.847], [9.784, -0.069, 23.43], [8.628, 3.734, 19.115], [5.972, -0.065, 21.912], [6.283, 4.826, 13.856], [4.857, 1.684, 21.619], [5.967, 6.935, 21.909], [6.364, 5.018, 17.473], [-0.366, 6.816, 17.293], [3.123, 6.81, 18.452], [0.74, 7.176, 10.366], [6.098, 10.147, 11.66], [1.094, 5.032, 17.613], [4.96, 3.36, 17.665], [3.675, 1.459, 17.676], [7.43, 4.5, 15.67], [2.99, 7.66, 16.298], [-0.211, 1.752, 14.08], [1.287, 0.298, 13.528], [7.199, 0.193, 15.582], [0.392, 8.853, 14.648], [1.756, 4.858, 15.328], [2.568, 7.626, 11.831], [0.019, 0.14, 15.794], [0.574, 2.944, 15.867], [5.951, 1.598, 13.777], [1.181, 1.635, 17.834], [5.095, 6.526, 13.743]]}, "run_times": ["melt and quench of 2 cells with the learned potential PET-MAD, 64 runs (164 atoms): 2,050 to 5,884 s each on 4 vCPUs (AMD EPYC, Intel Xeon).", "r²SCAN relaxation in VASP, 128 runs (164 atoms): 921 to 14,231 s each on 16 vCPUs (AMD EPYC, Intel Xeon).", "HSE06 single point in VASP, 4 runs (164 atoms): 1,206 to 1,840 s each on 16 vCPUs (AMD EPYC)."]}